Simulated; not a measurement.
{"formula": "Sr2CrO4", "space_group": "Pna2_1", "property": "altermagnetism and spin splitting", "method": {"name": "r²SCAN+U (U = 1 eV on Cr)", "program": "dft", "known_error": "Its classing of a given order agreed with a second analysis for all 137 antiferromagnets in our tests, and r²SCAN overstated the largest splitting by 40% in the one metal that we set against photoemission (Yang et al., arXiv:2405.12575)."}, "notes": ["These values belong to the calculated collinear order, which may well not be the real one, and another order would have others.", "The remaining notes are on the crystal's structure and ground state.", "In our tests on oxides, the gap in r²SCAN with a U missed measured ones by 0.5 eV on average, and was about as often too wide as too narrow.", "r²SCAN+U can choose the wrong magnetic order, or give one to a crystal that really has none."], "caution": "Some of these results are doubtful; see the notes after them.", "values": {"is_altermagnet": true, "largest_spin_moment_within_a_sphere_μB": 1.52, "wave_type": "d", "mean_splitting_in_the_top_1_eV_of_filled_states_eV": 0.001, "mean_splitting_in_the_bottom_1_eV_of_empty_states_eV": 0.002, "largest_splitting_in_those_filled_states_eV": 0.011, "is_clearly_below_other_sorts_of_order": false, "best_other_order_less_best_altermagnet_meV_per_magnetic_atom": 0.0}, "structure": {"cell": {"a": 14.157, "b": 5.809, "c": 10.014}, "sites": [["Sr", "4a", 0.0477, 0.2282, 0], ["Sr", "4a", 0.1199, 0.1908, 0.3641], ["Sr", "4a", 0.1301, 0.7219, 0.7755], ["Sr", "4a", 0.2048, 0.6903, 0.1389], ["Cr", "4a", 0.0245, 0.2755, 0.65], ["Cr", "4a", 0.2286, 0.6954, 0.4917], ["O", "4a", 0.0129, 0.054, 0.7671], ["O", "4a", 0.0302, 0.475, 0.22], ["O", "4a", 0.0453, 0.7798, 0.0056], ["O", "4a", 0.1225, 0.8422, 0.5258], ["O", "4a", 0.1386, 0.3634, 0.5996], ["O", "4a", 0.1997, 0.14, 0.135], ["O", "4a", 0.2061, 0.445, 0.9295], ["O", "4a", 0.2558, -0.0007, 0.8579]], "relaxed_in": "r²SCAN+U (U = 1 eV on Cr)", "starting_structure": "a measured one from the Crystallography Open Database"}, "ground_state": {"method": "r²SCAN+U", "program": "dft", "energy_above_hull_meV_per_atom": 0, "magnetic_order": "antiferromagnetic", "kind_of_order_is_decided_in_this_method": false}, "notes_on_the_results": {"notes": ["In the calculated order, spins are parallel out to 4.71 Å, and opposed in all of the Cr1–Cr2 pairs at 4.91 Å and in none at 4.96 Å. An element's sites are numbered as they come in the structure. The real crystal's pattern can be another.", "It is an altermagnet, of d-wave type. No translation or inversion takes one spin's atoms to the other's, but a glide reflection does. So the two spins' bands are split, with a sign that changes across two surfaces through Γ. Of the orders that were searched, the best that isn't an altermagnet lies within 0.5 meV per Cr of it, which is too close to rank. That compares the best order of each sort on the structure and k-points of the search's rougher runs, and so leaves out what each gains by relaxing. An order that alternates from cell to cell is no altermagnet. For each of the 7 distinct ways to double the cell, the one that is most like this order was also run, with no atom moved from this order's own relaxed structure. The lowest of those, which alternates across the (001) planes, lies within 0.5 meV per Cr of it, which is too close to rank. The energy that is given for the best other order counts the lowest of the doubled cells too.", "The splittings leave out spin–orbit coupling, and are between each band and the same band of the other spin at its k-point. A mean splitting is over a mesh of 251 k-points that is skewed to keep off the planes where symmetry allows no splitting. The largest splitting found in the top 1 eV of the filled states is 0.011 eV, between −0.44 and −0.43 eV from the valence top, at a point near k = (0.17, 0.2, 0). Bands are paired in order of energy, which understates a splitting where they cross. Here k is in the reciprocal axes of the conventional cell.", "The remaining notes are on the crystal's structure and ground state.", "The magnetic order is undecided, since the lowest states are too close to rank with confidence."]}, "run_times": {"this_property": ["r²SCAN+U single point with band energies (56 atoms, 48 k-points, bands at 125 k-points, spin-polarised): 6.1 min on 16 vCPUs (AMD EPYC).", "r²SCAN+U single point, 8 runs (spin-polarised): from 73 s (56 atoms, 32 k-points) to 2.7 min (112 atoms, 16 k-points) on 16 vCPUs (AMD EPYC), summing to 18 min.", "Together these used 6.5 vCPU-hours."]}}